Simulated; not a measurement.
{"title": "HCl splitting its H–Cl bond, from starts over InF₂ and O, on fluorinated bixbyite In₂O₃(111), with 3.4 bridging F per nm²", "sort": "a cation's further halogenation", "process": "chemical etching, by neutral molecules or atoms in a vacuum, with no ions, light or solvent", "equation": "*InF₂ + HCl(g) → *InF₂–Cl + H (on 1 O)", "notation": "A star marks an atom that is bound to the rest of the solid, a dot a dangling bond, and (g) one molecule or atom in the gas. A cation is written with every halogen that touches it, shared ones included, and without its other anions, so that isn't its valence.", "surface": "fluorinated bixbyite In₂O₃(111), with 3.4 bridging F per nm².", "molecules": ["HCl, hydrogen chloride"], "series": [{"series": "A molecule parts over two of the surface's atoms (the proton's relay: none; the surface: fluorinated bixbyite In₂O₃(111), with 3.4 bridging F per nm²; the site: 1; the cation's halogens: F₂; the atoms to which its halves are drawn: In and O)", "what_changes": "the etchant", "here": "HCl"}, {"series": "A molecule parts over two of the surface's atoms (the etchant: HCl; the proton's relay: none; the cation's halogens: F₂; the atoms to which its halves are drawn: a cation and O)", "what_changes": "the surface and its site", "here": "fluorinated bixbyite In₂O₃(111), with 3.4 bridging F per nm²; site 1, In and O"}], "method": {"slab": "The slab was cut from the bulk crystal, with 3 trilayers, of which the lowest is held. Some of the top layer's O were each exchanged for two F, at places that were sought with the learned potential PET-MAD and ranked in r²SCAN+rVV10. Its back has the same ending, which is held too. For this record DFT relaxed all but the 43 held atoms of the slab's 126 (In₄₈O₆₆F₁₂), in a periodic cell of 14.32 by 14.32 Å at 120° (1.78 nm²) that is 25 Å high. The cell's sides and the held atoms' places were set beforehand, with our DFT code, another plane-wave PAW code.", "dft": "Plane-wave PAW DFT in VASP 6.6.1, with a cutoff of 500 eV, the Γ point alone, Gaussian smearing of 0.01 eV and a dipole correction. Each gas is one molecule in a box, at the same cutoff. The PAW datasets are VASP's Cl_h, F_GW_new, H_GW, In_d and O_GW_new, whose projectors are applied in real space on slabs. Structures were converged on r²SCAN+rVV10's own forces, to 0.03 eV/Å unless a doubt says otherwise, by our optimiser, in which a learned potential only chooses the next point. Each energy is then a single point from a fresh start, with its total moment held at a whole number. Where a closed shell on a slab had orbitals that polarise easily, or a narrow gap, a start with opposed moments was tried too, and a triplet if that won, if the gap was narrow or, in r²SCAN+rVV10, if one atom had filled and empty levels close together. A molecule with a small gap was tried at other total moments. Other methods began from r²SCAN+rVV10's moments, and on a slab kept an open shell's total. The lowest state is given, and that search can miss a lower one. The values in HSE06-D3(BJ), rev-vdW-DF2 and RPBE are such single points on r²SCAN+rVV10's structures, and not those methods' own minima or saddles. RPBE has no dispersion term, so can put a state that dispersion binds, as it does a large adsorbed molecule, far too high. Short launches in RPBE start each run, seed its spins, and print the charges of r²SCAN+rVV10's orbitals, which they then hold still. Their energies and forces, of which VASP can warn, aren't used. HSE06's exact exchange is on VASP's coarser grid (PRECFOCK = Fast), which by an estimate puts about 1% of such cases off by 0.02 to 0.05 eV, or over 10% of a small value.", "search": "Paths were searched with the potential PET-MAD (PET-MAD-S 1.6, learned from r²SCAN without spin), with D3(BJ) added. From 4 choices of reacting atoms it relaxed 80 poses with the bonds half made, tried to climb from 16 of them to saddles, and drove the bonds from 10 other starts, and found 11 paths, repeats included. One of the lowest paths was then tried in DFT. A lower path, or another reaction altogether, may exist. Any barrier between the gas and the path's start wasn't searched for in DFT. Beside those counts, a second search from 31 new starts, with another learned potential, offered DFT two further paths.", "zero_point_terms": "They are harmonic, from the vibrations of 11 atoms at and around the reacting bonds, with all the others held. DFT's are from central differences of 0.03 Å, which soften the turning of an X–H, so that a free H₂'s or HF's reads up to about 200i cm⁻¹. "}, "known_errors": ["This sort of step hasn't been checked against measurements. Where 17 saddles from the same search were set against experiments, mostly for small molecules on silicon and metals, r²SCAN+rVV10's energy from the gas was off by 0.38 eV on average (70% of their mean size), and too low in 16. These checks, and any counts of repeated searches, are from calculations in our DFT code, another code. The quickest 26 of 28 steps that were searched afresh in both codes had the same sort of outcome, though in one a search found only a part of the path. Their r²SCAN+rVV10 barriers and other energies differed by a mean 0.018 eV (under 2%), and by at most 0.05 eV but for two reaction energies (0.13 and 0.28 eV), whose searches probably found different products. The other 2 weren't compared.", "In a random 44 steps with a whole barrier, a harder search from another seed moved that by a mean 0.04 eV (3%), and lowered no highest saddle by over 0.05 eV, but in two it found only a barrier 0.3 or 0.5 eV (5 or 48%) higher. Of eight with a partial or stray path, it lowered one by 1.05 eV (75% of those barriers' mean). Of 11 with no barrier, it gave a saddle in one. ", "Energies are electronic ones, extrapolated to no smearing, with no zero-point, thermal or entropy terms and no spin–orbit coupling. They hold for this slab and coverage, and the slab's size wasn't varied for this case."], "reacting_bonds": {"mechanism_searched": "The molecule's Cl goes to In. Its H is drawn towards O, but may end elsewhere.", "site_and_mechanism": "over two bonded atoms", "bonds_to_form": ["In109–Cl127"], "bonds_to_break": ["Cl127–H128"], "pairs_that_the_search_drew_together": ["O119–H128"], "bonds_free_to_break_or_stay": ["In109–O119"]}, "outcome": "No barrier was found along this path. DFT followed it downhill to the reacted state. It starts 0.22 eV below the reactants apart, with the gas's nearest atom 2.4 Å from one of the surface's.", "values": [{"quantity": "barrier from the path's start to its end", "definition": "No saddle was found, in r²SCAN+rVV10. The other methods didn't test that.", "eV": {"r²SCAN+rVV10": 0.0}}, {"quantity": "reaction energy", "definition": "The energy of the path's end less that of the reactants apart. It's negative where the step releases energy. The product is the minimum in which this path ends, and may not be the lowest.", "eV": {"r²SCAN+rVV10": -1.4, "HSE06-D3(BJ)": -1.43, "rev-vdW-DF2": -1.14, "RPBE": -0.62}, "agreement": "The slab's 3 methods with dispersion agree on the sign, and span 0.29 eV, or 21% of r²SCAN+rVV10's value. RPBE, without dispersion, has the same sign as r²SCAN+rVV10.", "zero_point_term_to_add_eV": {"r²SCAN+rVV10": 0.14}}], "notes": ["A separate search over sites and conformers found no product of this equation alone that lies more than 0.05 eV below this path's."], "states": {"about": "All of these are r²SCAN+rVV10's, unless a key names another method. An atom's number is its place in the cell, and a bonded neighbour is any atom within about 1.3 times the sum of the covalent radii, which at a saddle can be a mere contact. Energies count from the surface before the step, with any arriving gas far away. Stiff vibrations are the harmonic ones above 1300 cm⁻¹, of the atoms around the reacting bonds alone. A slab's gap and edges are those of the whole thin slab at its k-points, surface states and underside included, so they aren't the material's own. Where a molecule has no bound empty level, its LUMO is a state of its box. The dipole is the whole cell's, and is positive where its positive end is on top. Bader's charges are from VASP's smooth valence density, in basins that critic2 found, and in tests lay up to 0.23 e from those of our DFT code (about 6% of Si's, and 10% of H's). ", "in_order": [{"state": "the surface before the step", "is": "a minimum", "lengths_Å": {"In109–O119": 2.15}, "bonded_neighbours_Å": {"In109": "O87 2.09, O90 2.14, O119 2.15, O84 2.28, F125 2.21, F121 2.29", "O119": "In99 2.11, In107 2.13, In109 2.15"}, "bader_charges_e": {"In109": 1.99, "O119": -1.22}, "gap_eV": {"r²SCAN+rVV10": 1.73, "HSE06-D3(BJ)": 2.7}, "band_edges_from_the_vacuum_eV": {"r²SCAN+rVV10": {"highest_filled": -7.26, "lowest_empty": -5.52}, "HSE06-D3(BJ)": {"highest_filled": -7.98, "lowest_empty": -5.27}}, "dipole_e_Å": -0.01}, {"state": "the arriving gas", "is": "a molecule of HCl", "lengths_Å": {"Cl127–H128": 1.28}, "stiff_vibrations_per_cm": [2979], "bonded_neighbours_Å": {"Cl127": "H128 1.28", "H128": "Cl127 1.28"}, "bader_charges_e": {"Cl127": -0.3, "H128": 0.3}, "homo_lumo_gap_eV": {"r²SCAN+rVV10": 7.79, "HSE06-D3(BJ)": 8.3}}, {"state": "the path's start", "is": "no minimum, but the point from which DFT's free relaxation began, as the potential's search placed it", "energy_eV": -0.22, "lengths_Å": {"In109–Cl127": 4.1, "Cl127–H128": 1.28, "O119–H128": 2.41, "In109–O119": 2.17}}, {"state": "the path's end", "is": "a minimum", "energy_eV": -1.4, "lengths_Å": {"In109–Cl127": 2.41, "Cl127–H128": 2.19, "O119–H128": 0.98, "In109–O119": 2.64}, "stiff_vibrations_per_cm": [3524], "bonded_neighbours_Å": {"In109": "O87 2.11, O90 2.12, O84 2.36, F125 2.30, F121 2.47, Cl127 2.41", "O119": "H128 0.98, In107 2.14, In99 2.15", "Cl127": "In109 2.41", "H128": "O119 0.98"}, "bader_charges_e": {"In109": 1.91, "O119": -1.33, "Cl127": -0.59, "H128": 0.67, "sum over the atoms from the gas": 0.08}, "gap_eV": {"r²SCAN+rVV10": 1.76, "HSE06-D3(BJ)": 2.73}, "dipole_e_Å": -0.22}]}, "structures": {"about": "Positions in Å of the reacting groups and the atoms that hold them, with the vacuum along +z. The minima and saddles are r²SCAN+rVV10's. The slab is periodic in its plane, so two bonded atoms may be printed a cell apart.", "the path's start": "O84 1.67 0.98 12.33; O87 3.33 4.05 12.51; O90 0.25 3.93 12.54; In99 3.49 -0.04 13.14; In107 5.23 3.16 13.50; In109 1.88 2.93 13.51; O119 3.65 1.84 14.13; F121 0.03 1.89 14.35; F125 2.16 4.78 14.67; Cl127 2.54 2.32 17.51; H128 3.17 1.84 16.49", "the path's end": "O84 1.73 1.04 12.45; O87 3.36 4.01 12.66; O90 0.26 3.94 12.54; In99 3.49 -0.15 13.09; In107 5.38 3.28 13.47; In109 1.80 3.04 13.70; O119 4.05 1.70 14.04; F121 -0.29 1.86 14.30; F125 1.96 5.16 14.58; Cl127 2.04 2.39 16.01; H128 3.85 1.67 14.99"}, "run_times": ["search for the step's paths with the learned potential PET-MAD and D3(BJ) (128 atoms): 979 s on 16 vCPUs (AMD EPYC).", "starts for a second search with the learned potential PET-MAD and D3(BJ) (128 atoms): 304 s on 8 vCPUs (AMD EPYC).", "searches for saddles and their ends with a learned potential, and not DFT (128 atoms): 78 s on one shared H100.", "single points on a second search's paths with the learned potential PET-MAD and D3(BJ) (128 atoms): 72 s on 4 vCPUs (Intel Xeon).", "r²SCAN+rVV10 relaxation in VASP, with the learned potential PET-MAD choosing the steps, 4 runs (126 to 128 atoms): 881 to 1,372 s each on 32 vCPUs (AMD EPYC, Intel Xeon).", "r²SCAN+rVV10 single point in VASP, after a rough start in RPBE, 6 runs (126 to 128 atoms): 616 to 918 s each on 32 vCPUs (AMD EPYC).", "r²SCAN+rVV10 relaxation of a molecule in VASP, with the learned potential PET-MAD choosing the steps (2 atoms): 57 s on 8 vCPUs (AMD EPYC).", "r²SCAN+rVV10 single point of a molecule in VASP, after a rough start in RPBE (2 atoms): 91 s on 8 vCPUs (AMD EPYC).", "r²SCAN+rVV10 search for saddles and their ends in VASP, with the learned potential PET-MAD choosing the steps (128 atoms): 2,836 s on 32 vCPUs (Intel Xeon).", "search for the lowest product with the learned potential PET-MAD and D3(BJ) (128 atoms): 470 s on 16 vCPUs (Intel Xeon).", "rev-vdW-DF2 single point of a molecule in VASP, after a rough start in RPBE (2 atoms): 48 s on 8 vCPUs (AMD EPYC).", "RPBE single point of a molecule in VASP, after a rough start in RPBE (2 atoms): 26 s on 8 vCPUs (AMD EPYC).", "HSE06-D3(BJ) single point of a molecule in VASP, after a rough start in RPBE (2 atoms): 37 s on 8 vCPUs (AMD EPYC).", "rev-vdW-DF2 single point in VASP, after a rough start in RPBE, 3 runs (126 to 128 atoms): 484 to 779 s each on 16 vCPUs (AMD EPYC, Intel Xeon).", "RPBE single point in VASP, after a rough start in RPBE, 3 runs (126 to 128 atoms): 500 to 657 s each on 16 vCPUs (AMD EPYC, Intel Xeon).", "HSE06-D3(BJ) single point in VASP, after a rough start in RPBE, 3 runs (126 to 128 atoms): 1,670 to 2,485 s each on 32 vCPUs (AMD EPYC, Intel Xeon).", "r²SCAN+rVV10 force constants by finite differences in VASP, 3 runs (126 to 128 atoms): 13,173 to 14,122 s each on 32 vCPUs (AMD EPYC).", "r²SCAN+rVV10 force constants by finite differences in VASP (2 atoms): 359 s on 8 vCPUs (AMD EPYC)."]}